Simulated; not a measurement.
{"formula": "Gd3Ga5O12", "space_group": "Ia-3d", "property": "the elastic constants, and the bulk, shear and Young's moduli", "method": {"name": "small strains, starting from the crystal as relaxed in AM05", "program": "VASP 6.6.1", "run_in": "AM05", "as_run": ["VASP strained the relaxed crystal, in AM05."], "in_general": "The cell is strained slightly along each independent direction, its atoms are relaxed, and the elastic constants are read from the stresses, in the ground state's own method and magnetic order. The moduli are Hill's means for a dense polycrystal at 0 K. They say how a perfect crystal gives at first, and nothing of when it yields or breaks. Our DFT code, VASP or ABINIT gives the forces and stresses, and our own scripts fit the constants to them. Outside our DFT code they also relax the atoms, and they correct VASP's stress for its cutoff."}, "notes": ["VASP strained the relaxed crystal, in AM05."], "values": {"bulk_modulus_in_GPa": 162, "shear_modulus_in_GPa": 80, "Young's_modulus_in_GPa": 207}, "structure": {"cell": {"a": 12.372}, "sites": [["Gd", "24c", 0.125, 0, 0.25], ["Ga", "16a", 0, 0, 0], ["Ga", "24d", 0.375, 0, 0.25], ["O", "96h", 0.0279, 0.0547, 0.6496]], "relaxed_in": "AM05", "starting_structure": "a measured one from the Crystallography Open Database"}, "notes_on_the_results": {"notes": ["Elastic constants in GPa (atoms relaxed under strains of about 1%, averaged over magnetic domains): C₁₁ = 263, C₁₂ = 112, C₄₄ = 83.8.", "A polycrystal, by Hill's mean: bulk modulus 162 GPa, shear modulus 80.5 GPa, Young's modulus 207 GPa, Poisson's ratio 0.29."]}, "run_times": {"this_calculation": ["The learned potential PET-OMat, finite-difference Hessian to precondition DFT's relaxation, 5 runs (80 atoms): 19 to 31 s each on 4 vCPUs (Intel Xeon), summing to 2.4 min.", "VASP, AM05 relaxation in a fixed cell for the elastic constants, 5 runs (80 atoms, 3×3×3 k-mesh, spin-polarised): from 45 min (2 steps) to 2.2 h (3 steps) on 32 vCPUs, summing to 8.2 h.", "Together these used 263 vCPU-hours."]}}